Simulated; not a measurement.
{"material": "amorphous Fe₆₀Co₂₀P₂₀", "nominal_atomic_percent": {"Co": 20.0, "Fe": 60.0, "P": 20.0}, "how_its_cells_were_made": "The learned potential PET-OMat-S 1.0 cooled 4 melts of about 100 atoms (starting temperature 1500 to 1600 K) at 16 to 18 K/ps, with its pressure corrected to DFT's, to 45% of their starting temperature, and then to 300 K in a few ps. VASP, in r²SCAN at one k-point, with collinear spin from a ferromagnetic start, then relaxed each glass's atoms and volume at 0 K. So fast a quench leaves more disorder than a real glass has, and the composition may really crystallise or unmix.", "cell": "Number 1 of 4. One cell's values scatter about the glass's.", "atoms_in_the_cell": {"Co": 20, "Fe": 60, "P": 20}, "structure": {"method": "A learned potential's quench, relaxed in r²SCAN by VASP.", "cubic_cell_side_angstrom": 10.513, "positions_angstrom": {"Co": [[3.49, 5.59, 8.89], [3.31, 5.08, 4.33], [1.0, 5.98, 8.51], [7.76, 2.21, 4.63], [7.46, 0.12, 10.32], [5.52, 8.06, 5.5], [3.53, 1.1, 2.79], [5.95, 8.39, 3.07], [8.06, 7.85, 6.75], [8.13, 9.4, 2.72], [0.83, 1.24, 2.08], [0.94, 9.25, 0.89], [9.42, 8.76, 4.72], [5.39, 4.56, 7.52], [6.47, 2.33, 0.68], [2.96, 0.61, 5.19], [0.68, 8.66, 9.15], [8.58, 1.54, 1.86], [2.67, 7.63, 7.88], [1.36, 6.07, 3.24]], "Fe": [[9.04, 8.46, 0.36], [2.96, 8.67, 5.76], [4.19, 9.28, 1.73], [6.67, 9.74, 7.68], [5.33, 1.48, 4.35], [9.63, 6.32, 4.61], [7.8, 4.68, 3.46], [6.96, 10.02, 4.77], [1.76, 3.58, 2.81], [8.91, 9.42, 8.55], [5.32, 7.09, 7.67], [9.57, 0.6, 3.96], [5.89, 1.64, 8.71], [9.51, 4.56, 9.25], [2.45, 7.51, 1.61], [0.79, 10.32, 5.6], [1.89, 2.01, 7.01], [1.68, 0.89, 9.6], [3.6, 7.47, 3.74], [7.47, 5.78, 8.1], [9.97, 2.13, 6.12], [2.34, 10.1, 7.61], [7.0, 7.94, 9.28], [2.65, 2.51, 0.74], [4.52, 1.06, 0.28], [7.5, 3.39, 7.04], [0.19, 3.16, 0.67], [8.46, 4.1, 1.22], [9.86, 3.04, 3.37], [5.53, 3.85, 4.98], [4.34, 3.34, 2.4], [4.51, 3.65, 10.1], [4.53, 2.33, 6.73], [5.43, 9.59, 10.0], [9.58, 5.56, 6.87], [6.12, 0.42, 2.23], [8.29, 1.32, 8.19], [0.17, 8.18, 6.84], [9.39, 7.1, 8.79], [3.04, 4.43, 6.79], [5.69, 6.01, 3.59], [7.85, 6.1, 0.03], [2.01, 9.62, 3.29], [2.03, 5.0, 0.69], [6.07, 4.82, 1.35], [1.71, 6.29, 5.93], [10.32, 7.88, 2.57], [10.51, 6.46, 0.52], [7.11, 5.75, 5.76], [6.98, 3.88, 9.49], [4.84, 10.45, 6.32], [8.83, 10.43, 6.29], [3.06, 9.16, 9.99], [3.18, 2.86, 4.76], [5.2, 7.08, 1.11], [9.9, 0.47, 10.18], [7.98, 6.79, 2.3], [0.89, 4.04, 5.13], [2.0, 3.62, 9.18], [10.38, 2.42, 8.66]], "P": [[4.37, 9.11, 8.05], [0.13, 0.27, 7.82], [2.13, 7.07, 9.99], [8.87, 4.08, 5.31], [4.67, 5.96, 5.8], [7.53, 7.66, 4.43], [6.72, 1.28, 6.39], [6.81, 8.73, 1.07], [3.54, 1.94, 8.79], [1.04, 7.98, 4.57], [10.06, 5.19, 2.4], [4.48, 9.74, 4.07], [9.81, 10.21, 1.79], [8.56, 2.35, 10.22], [2.52, 0.18, 1.09], [6.64, 2.82, 2.82], [5.6, 5.77, 9.64], [0.74, 4.1, 7.38], [1.18, 1.73, 4.3], [3.7, 5.6, 2.2]]}}, "density": {"method": "The volume that VASP's r²SCAN gave after the learned potential's quench.", "known_error": "Against 31 measured amorphous metals it was 3% high on average, and its root-mean-square error in a change was 9%.", "g_per_cm3": 7.36}}